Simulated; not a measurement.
{"formula": "BaIr4Ge6", "space_group": "I-42m", "property": "relaxed structure and formation energy", "method": {"name": "r²SCAN", "program": "our DFT code", "known_error": "On alloys and other crystals with few anions or none in our tests, it missed measured formation enthalpies by 0.05 eV per atom and volumes by 1.5% on average. Its competing phases and elements may have used any of our builds. Put on one zero, their energies agreed within 0.13 meV per atom in nine of ten, but about one magnetic run in fifty ended in another state."}, "notes": ["A learned potential took the relaxation's first steps, and DFT finished it. No distortion of lower symmetry was looked for, except any that an order of spins or orbitals brings, so the crystal may be unstable against one.", "The values with spin–orbit coupling rest on a further run, with no atom moved. All the others leave it out. In our tests on six compounds, our DFT code and VASP differed by 0.01 eV per atom on average in the coupling's effect on the formation energy.", "The hull is built from a list of measured and predicted phases of these elements, in the same method. Most of those were relaxed by a learned potential and then loosely by DFT, which in a few left the potential's cell as it was.", "In our tests the cohesive energies of 22 transition metals missed by 0.4 eV per atom on average, and a compound carries its elements' errors in proportion.", "The states at the Fermi level are averaged over about 0.1 eV.", "A label such as Ge1 counts that element's sites, in the structure's order.", "The formation energy is relative to bcc Ba, fcc Ir and diamond Ge.", "Our list of phases has no other structure of this formula, so none was compared."], "caution": "Some of these results are doubtful; see the notes after them.", "structure": {"cell": {"a": 6.752, "c": 8.972}, "sites": [["Ba", "2a", 0, 0, 0], ["Ir", "8i", 0.1739, 0.1739, 0.4089], ["Ge", "4c", 0, 0.5, 0], ["Ge", "8i", 0.1755, 0.1755, 0.6922]], "relaxed_in": "r²SCAN", "before_relaxation": {"source": "a calculated one from the Open Quantum Materials Database", "space_group": "I-42m", "cell": {"a": 6.809, "c": 9.051}, "sites": [["Ba", "2a", 0, 0, 0], ["Ir", "8i", 0.1739, 0.1739, 0.4091], ["Ge", "4c", 0, 0.5, 0], ["Ge", "8i", 0.1749, 0.1749, 0.6931]]}}, "values": {"formation_energy_eV_per_atom": -0.41, "energy_above_hull_meV_per_atom": 61, "cohesive_energy_eV_per_atom": 5.3, "band_gap_eV": 0.0, "states_at_fermi_level_per_eV_per_atom": 0.19, "unenhanced_sommerfeld_coefficient_mJ_per_K2_per_mol_of_atoms": 0.45, "density_g_per_cm3": 10.89, "volume_Å3_per_atom": 18.59, "magnetic_order": "none", "formation_energy_with_spin_orbit_eV_per_atom": -0.393, "band_gap_with_spin_orbit_eV": 0.0, "states_at_fermi_level_with_spin_orbit_per_eV_per_atom": 0.2, "dimensions_of_bonding": 3, "is_polar": false, "nearest_neighbours_Å": {"Ir–Ge": 2.42, "Ba–Ir": 3.22}, "neighbours": {"Ba": "4 Ir at 3.22 Å and 12 Ge (4 at 3.23, 4 at 3.38 and 4 at 3.55 Å)", "Ir": "6 Ge at 2.42 to 2.63 Å, 2 Ir at 2.86 Å and 1 Ba at 3.22 Å", "Ge1": "4 Ir at 2.63 Å, 4 Ge at 3.03 Å and 2 Ba at 3.38 Å", "Ge2": "4 Ir (1 at 2.42, 2 at 2.53 and 1 at 2.54 Å), 3 Ge (2 at 3.03 and 1 at 3.35 Å) and 2 Ba at 3.23 and 3.55 Å"}, "lowest_mixture_of_other_formulas": [{"formula": "Ir4Ge5", "space_group": "P-4c2", "share_of_atoms": 0.545, "formation_energy_eV_per_atom": -0.355, "structure_is_from": "the Materials Project"}, {"formula": "BaIrGe3", "space_group": "I4mm", "share_of_atoms": 0.303, "formation_energy_eV_per_atom": -0.562, "structure_is_from": "the Materials Project"}, {"formula": "BaIr2Ge2", "space_group": "P2_1/c", "share_of_atoms": 0.151, "formation_energy_eV_per_atom": -0.701, "structure_is_by_analogy": true}], "energy_above_that_mixture_meV_per_atom": 61}, "notes_on_the_results": {"notes": ["In a separate calculation of its elastic constants at 0 K, a strain lowered the structure's energy, so it came out mechanically unstable. These values are for it undistorted.", "No lower state came from starting with parallel spins."]}, "run_times": {"relaxation_and_ground_state": ["The learned potential PET-MAD, first guess at the structure, which DFT may not use (11 atoms): 19 s on 4 vCPUs (Intel Xeon).", "Our DFT code, r²SCAN single point, 5 runs (11 atoms): from 13 s (192 k-points, light settings) to 66 s (432 k-points) on 4 vCPUs, summing to 2.5 min.", "Our DFT code, r²SCAN relaxation (11 atoms, 192 k-points, 5 steps): 12 s on 16 vCPUs (AMD EPYC).", "Our DFT code, r²SCAN single point with band energies (11 atoms, 192 k-points, bands at 106 k-points): 12 s on 16 vCPUs (AMD EPYC).", "Our DFT code, r²SCAN single point with density of states (11 atoms, 5×5×5 k-mesh, 10×10×10 k-mesh for the density of states): 9 s on 16 vCPUs (AMD EPYC).", "Our DFT code, r²SCAN+SOC single point with density of states (11 atoms, 5×5×5 k-mesh, 10×10×10 k-mesh for the density of states): 36 s on 16 vCPUs (AMD EPYC).", "Together these used 30 vCPU-minutes."]}}